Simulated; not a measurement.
{"material": "amorphous SiO₂/largely crystalline HfO₂ with an oxide layer of 75% Al and 25% Gd", "family": "dipole layers between amorphous silica and largely crystalline hafnia", "design": {"dopant": "Al", "codopant": "Gd", "share": 25}, "added_cations_1e14_per_cm2": {"Al": 5.44, "Gd": 1.81}, "method": "Learned potentials made this structure. NEP89 quenched the two films, and PET-MAD relaxed them, and then, with every mass set to 25 u, melted the middle of the stack at 5000 K, held it at 3200 K for 4.5 ps, cooled it to 1400 K in 9 ps and then to 100 K, and relaxed it. r²SCAN in VASP at 420 eV (PAW, Γ point, dipole correction) then relaxed it for up to 12 steps, towards 0.12 eV/Å. Atoms tagged 0 stayed where the potentials put them, and those tagged 2 moved as one body. A threshold shift is the vacuum step of a blank, which is the same stack with a layer of HfO₂, less this stack's. The learned potential is poor for open 4f shells, so it melted Y in place of Gd, and only the DFT relaxation tells the two apart. There Gd is trivalent, with its 4f electrons held in the core, so their levels are left out of the gap. Our DFT code has no PAW file of Eu, Gd or Yb with 4f in the core, so VASP calculated these cells. The undoped ones are our DFT code's.", "check_against_measurements": "This method missed its check: for six elements, differences between mean shifts were 0.32 V off, where 0.25 was allowed and predicting no change gives 0.44. That supports a large change's direction, and not its size. The other quantities are unchecked. Measured with Al alone, in other stacks: +40 mV for each 10¹⁴/cm² (Suarez-Segovia et al., IEEE Electron Device Letters), and +0.12 V for 0.56 nm of its oxide (Zheng et al., IEEE Transactions on Electron Devices, 2022). Measured with Gd alone, in other stacks: about −0.35 V from a cap of unknown dose, though +0.11 V without the gate's silicon overlayer (Caraveo-Frescas et al., Applied Physics Letters, 2012).", "limits": "There is no silicon channel, gate metal or fixed charge, and the layer was put at the interface by hand. The potentials have no explicit long-range electrostatics. PET-MAD's energies favour large dipoles more than r²SCAN's do, so it probably exaggerates differences between layers. The slab's free faces can set its gap. The melt's height is fixed by an assumed volume for each oxide, which the added thickness mostly repeats.", "note": "This is one small glass. Its step scatters from glass to glass by 0.6 to 1.2 V, depending on the layer, so only the mean of many is a prediction. A state's shares are of its weight inside VASP's PAW spheres, and another division would give other shares.", "zero_of_the_shifts": "The blank only adds HfO₂ to HfO₂, which should shift nothing, yet its vacuum step lies 0.26 ± 0.05 V from that of the stack with no layer, for an unknown cause. So the zero of these shifts is unsure by about that much, and those from the blank were mostly more negative than the measured ones. This layer's mean shift is negative from the blank and positive from the stack with no layer, so the calculation doesn't show which way it moves a threshold.", "threshold_shift_of_all_cells_V": {"mean": -0.094, "standard_error": 0.076, "cells": 127, "mean_from_the_stack_with_no_layer": 0.171}, "r2SCAN": {"vacuum_step_hafnia_less_silica_eV": -1.638, "slab_gap_eV": 4.378, "highest_filled_state_shares": {"Si": 0.0, "O": 0.93, "Hf": 0.07, "Al": 0.0, "Gd": 0.01}, "lowest_empty_state_shares": {"Si": 0.0, "O": 0.14, "Hf": 0.86, "Al": 0.0, "Gd": 0.0}, "threshold_shift_V": -0.764, "largest_force_left_eV_per_angstrom": 0.122, "dopants": {"Al": {"effective_coordination_number": 4.21, "oxygen_bond_angstrom": 1.78, "share_of_its_oxygens_on_Si": 0.35, "share_of_its_oxygens_on_Hf": 0.55}, "Gd": {"effective_coordination_number": 4.48, "oxygen_bond_angstrom": 2.239, "share_of_its_oxygens_on_Si": 0.5, "share_of_its_oxygens_on_Hf": 0.5}}, "Si_O_Si_bridges": 42, "oxygens_on_one_Si": 12, "O_O_bonds": 0}, "structure_from_the_learned_potentials": {"cell_angstrom": [10.5, 10.5, 29.0], "elements": "Si O O O O O Si Si Si O O Si O O O O Si O Si O O Si Si O O O Si O O Si O O Si Si O Si O Si O O Si Si Si O O O O O Si O O O O O O O O O Si O O O Si O Si O Si O O O Si O Hf Hf Hf O O O O O O O O O O O O Hf Hf Hf O O Hf Hf Hf O Hf Hf O Hf Hf O O O O O Hf O O O Hf Hf O Hf O O O Hf O Hf O O O O O O O O Hf O O O O O O Hf Hf Hf O Hf O O O O Al Al O O O Gd Al O O Al O O Gd O Al O O O Al O", "tags": "11100010111010010101100000010100011110001100100101010010101101101001010122221122211221111112112221212121112211112111221221111222221221212221112211111111111111111111", "positions_angstrom": [[9.154, 4.555, 11.359], [9.077, 5.391, 9.998], [4.32, 0.234, 9.812], [1.648, 9.165, 5.765], [3.771, 7.743, 5.387], [7.476, 1.032, 6.028], [4.004, 3.274, 12.587], [8.667, 5.42, 8.441], [7.525, 6.187, 13.331], [9.309, 0.511, 12.678], [8.013, 3.459, 11.293], [5.131, 8.196, 6.174], [8.688, 8.999, 11.123], [7.151, 5.95, 8.321], [3.136, 3.356, 7.33], [8.968, 5.553, 12.685], [9.757, 3.975, 6.419], [0.137, 3.933, 11.572], [4.71, 3.02, 7.302], [5.357, 3.443, 11.672], [1.748, 4.414, 9.5], [0.182, 9.459, 6.381], [2.316, 7.725, 6.083], [6.136, 0.165, 8.05], [9.752, 8.157, 6.044], [8.655, 4.036, 7.607], [6.038, 0.501, 6.49], [0.688, 9.187, 11.948], [9.465, 2.635, 5.613], [1.559, 4.671, 11.127], [4.958, 1.707, 6.364], [1.26, 6.576, 5.664], [10.224, 6.617, 6.228], [4.542, 9.313, 10.584], [5.847, 5.776, 16.043], [6.7, 2.576, 11.566], [6.901, 1.777, 12.94], [5.891, 5.716, 7.332], [1.317, 1.88, 8.632], [0.708, 3.971, 7.136], [5.547, 1.167, 9.247], [4.435, 6.614, 16.244], [0.189, 0.71, 8.79], [9.818, 6.382, 7.8], [0.701, 7.431, 17.884], [0.458, 9.828, 7.957], [9.933, 0.17, 5.665], [6.641, 1.444, 10.392], [9.016, 1.282, 6.381], [2.838, 4.008, 11.783], [6.062, 6.858, 6.158], [10.326, 0.481, 10.306], [9.345, 1.273, 8.002], [4.539, 5.926, 8.224], [3.71, 7.974, 10.016], [2.402, 7.455, 7.693], [1.011, 7.538, 14.506], [9.585, 5.311, 5.49], [9.914, 10.012, 11.536], [1.423, 6.095, 11.911], [4.741, 8.423, 7.745], [4.005, 9.457, 12.103], [7.892, 0.602, 13.462], [5.104, 2.772, 8.846], [7.234, 8.742, 11.775], [5.697, 9.625, 5.668], [1.774, 3.389, 8.201], [7.092, 9.703, 13.096], [5.662, 4.224, 6.732], [3.324, 5.523, 16.584], [3.788, 7.325, 8.5], [6.123, 9.018, 10.63], [4.396, 4.39, 23.173], [7.896, 9.642, 23.191], [6.146, 1.726, 22.076], [7.896, 0.61, 21.799], [8.171, 1.014, 14.972], [3.802, 2.646, 17.398], [6.148, 8.348, 23.561], [4.397, 3.137, 21.588], [7.9, 8.392, 21.606], [8.023, 4.989, 17.605], [7.99, 7.532, 17.693], [6.144, 5.537, 23.606], [6.143, 0.291, 23.612], [2.621, 4.244, 19.209], [6.188, 1.886, 19.806], [2.184, 3.969, 16.835], [1.166, 8.382, 19.568], [4.417, 8.086, 19.449], [6.157, 7.106, 19.984], [4.396, 0.61, 21.791], [9.702, 0.787, 18.068], [2.4, 0.578, 18.37], [4.396, 9.644, 23.188], [0.896, 0.611, 21.792], [0.896, 4.391, 23.179], [7.769, 3.602, 19.229], [4.399, 8.39, 21.605], [4.314, 3.293, 19.436], [7.895, 4.39, 23.177], [9.497, 4.615, 19.757], [2.646, 0.294, 23.609], [9.691, 2.015, 19.893], [0.584, 10.226, 19.068], [5.868, 9.505, 19.348], [2.648, 6.98, 22.086], [9.643, 3.098, 23.552], [2.932, 9.496, 19.496], [1.276, 4.015, 15.15], [9.688, 6.026, 18.221], [0.227, 8.354, 16.162], [9.649, 8.35, 23.562], [7.682, 8.361, 19.464], [8.396, 2.369, 17.618], [3.606, 1.734, 12.59], [7.897, 5.865, 21.793], [9.646, 1.728, 22.08], [4.064, 7.534, 14.956], [9.648, 6.981, 22.087], [2.648, 5.539, 23.606], [2.754, 1.786, 19.945], [4.015, 0.175, 17.309], [9.616, 7.426, 19.897], [1.864, 9.452, 16.775], [2.648, 3.098, 23.544], [0.892, 3.138, 21.595], [9.647, 0.293, 23.613], [2.646, 1.727, 22.075], [7.896, 3.138, 21.591], [4.645, 0.477, 14.914], [9.646, 5.538, 23.607], [0.898, 5.863, 21.792], [8.193, 10.3, 19.003], [0.897, 8.389, 21.605], [0.702, 3.41, 19.512], [0.896, 9.645, 23.187], [6.147, 6.981, 22.085], [6.145, 3.096, 23.546], [3.584, 9.347, 15.8], [0.584, 4.644, 17.836], [9.706, 9.971, 16.59], [4.398, 5.863, 21.788], [2.646, 8.351, 23.559], [4.873, 1.516, 16.383], [5.65, 4.329, 14.868], [6.984, 7.19, 12.192], [4.177, 3.913, 14.067], [9.7, 6.382, 16.126], [2.208, 8.066, 12.706], [7.432, 1.906, 16.211], [2.571, 9.78, 14.147], [2.684, 7.068, 19.988], [3.794, 0.258, 13.347], [6.723, 4.85, 13.631], [6.365, 0.852, 17.135], [0.254, 5.564, 14.188], [7.798, 6.976, 14.686], [7.703, 6.345, 16.352], [0.996, 2.073, 17.832], [4.47, 7.778, 17.405], [5.942, 4.364, 19.254], [6.55, 0.491, 18.815], [6.046, 2.889, 15.775]]}, "structure_after_r2SCAN": {"cell_angstrom": [10.5, 10.5, 29.0], "elements": "Si O O O O O Si Si Si O O Si O O O O Si O Si O O Si Si O O O Si O O Si O O Si Si O Si O Si O O Si Si Si O O O O O Si O O O O O O O O O Si O O O Si O Si O Si O O O Si O Hf Hf Hf O O O O O O O O O O O O Hf Hf Hf O O Hf Hf Hf O Hf Hf O Hf Hf O O O O O Hf O O O Hf Hf O Hf O O O Hf O Hf O O O O O O O O Hf O O O O O O Hf Hf Hf O Hf O O O O Al Al O O O Gd Al O O Al O O Gd O Al O O O Al O", "tags": "11100010111010010101100000010100011110001100100101010010101101101001010122221122211221111112112221212121112211112111221221111222221221212221112211111111111111111111", "positions_angstrom": [[9.194, 4.425, 11.315], [9.119, 5.326, 9.992], [4.446, 0.141, 9.945], [1.648, 9.165, 5.765], [3.771, 7.743, 5.387], [7.476, 1.032, 6.028], [4.025, 2.871, 12.67], [8.667, 5.42, 8.441], [7.648, 5.871, 13.422], [9.519, 0.151, 12.692], [7.98, 3.411, 11.234], [5.131, 8.196, 6.174], [8.765, 8.747, 11.054], [7.151, 5.95, 8.321], [3.136, 3.356, 7.33], [9.101, 5.312, 12.722], [9.757, 3.975, 6.419], [0.137, 3.68, 11.47], [4.71, 3.02, 7.302], [5.365, 3.04, 11.746], [1.848, 4.343, 9.525], [0.182, 9.459, 6.381], [2.316, 7.725, 6.083], [6.136, 0.165, 8.05], [9.752, 8.157, 6.044], [8.655, 4.036, 7.607], [6.038, 0.501, 6.49], [0.809, 8.868, 11.74], [9.465, 2.635, 5.613], [1.64, 4.318, 11.148], [4.958, 1.707, 6.364], [1.26, 6.576, 5.664], [10.224, 6.617, 6.228], [4.638, 9.168, 10.638], [5.974, 5.145, 16.09], [6.815, 2.364, 11.584], [7.204, 1.535, 12.901], [5.891, 5.716, 7.332], [1.317, 1.88, 8.632], [0.708, 3.971, 7.136], [5.576, 1.141, 9.267], [4.544, 5.955, 16.274], [0.189, 0.71, 8.79], [9.818, 6.382, 7.8], [0.791, 6.644, 17.861], [0.458, 9.828, 7.957], [9.933, 0.17, 5.665], [6.767, 1.336, 10.327], [9.016, 1.282, 6.381], [2.79, 3.432, 11.8], [6.062, 6.858, 6.158], [10.362, 0.347, 10.296], [9.345, 1.273, 8.002], [4.539, 5.926, 8.224], [3.72, 7.91, 10.022], [2.402, 7.455, 7.693], [1.074, 6.998, 14.493], [9.585, 5.311, 5.49], [10.024, 9.739, 11.44], [1.605, 5.674, 12.015], [4.741, 8.423, 7.745], [4.107, 9.168, 12.161], [8.094, 0.285, 13.444], [5.104, 2.772, 8.846], [7.342, 8.444, 11.772], [5.697, 9.625, 5.668], [1.774, 3.389, 8.201], [7.234, 9.433, 13.07], [5.662, 4.224, 6.732], [3.437, 4.875, 16.678], [3.788, 7.325, 8.5], [6.192, 8.734, 10.658], [4.561, 3.518, 23.162], [8.061, 8.77, 23.18], [6.31, 0.853, 22.065], [8.061, -0.262, 21.788], [8.367, 0.598, 14.977], [3.999, 2.004, 17.399], [6.312, 7.476, 23.549], [4.562, 2.265, 21.577], [8.064, 7.519, 21.595], [8.14, 4.248, 17.597], [8.207, 6.797, 17.731], [6.308, 4.665, 23.595], [6.307, -0.581, 23.601], [2.757, 3.41, 19.295], [6.341, 1.057, 19.835], [2.367, 3.268, 16.87], [1.304, 7.526, 19.56], [4.568, 7.284, 19.471], [6.318, 6.311, 19.978], [4.561, -0.263, 21.78], [9.837, 0.017, 18.096], [2.495, -0.269, 18.417], [4.56, 8.772, 23.177], [1.06, -0.261, 21.781], [1.06, 3.519, 23.167], [7.91, 2.794, 19.31], [4.563, 7.517, 21.594], [4.459, 2.469, 19.454], [8.059, 3.517, 23.166], [9.641, 3.795, 19.75], [2.81, -0.578, 23.598], [9.859, 1.183, 19.929], [0.683, 9.366, 19.06], [6.013, 8.701, 19.334], [2.812, 6.108, 22.074], [9.807, 2.226, 23.54], [3.053, 8.652, 19.499], [1.501, 3.34, 15.178], [9.816, 5.204, 18.206], [0.296, 7.646, 16.194], [9.814, 7.478, 23.551], [7.839, 7.578, 19.49], [8.548, 1.634, 17.703], [3.678, 1.341, 12.87], [8.061, 4.993, 21.782], [9.81, 0.856, 22.069], [4.154, 6.882, 14.992], [9.812, 6.109, 22.075], [2.812, 4.666, 23.595], [2.954, 0.93, 19.949], [4.129, -0.498, 17.34], [9.772, 6.567, 19.914], [1.99, 8.685, 16.803], [2.812, 2.226, 23.533], [1.056, 2.266, 21.583], [9.812, -0.579, 23.602], [2.811, 0.855, 22.064], [8.06, 2.266, 21.58], [4.802, -0.166, 14.977], [9.81, 4.666, 23.595], [1.062, 4.99, 21.781], [8.322, 9.507, 18.983], [1.061, 7.516, 21.593], [0.843, 2.606, 19.52], [1.061, 8.772, 23.176], [6.311, 6.108, 22.074], [6.309, 2.224, 23.534], [3.703, 8.688, 15.828], [0.751, 3.862, 17.863], [9.815, 9.285, 16.565], [4.562, 4.991, 21.776], [2.811, 7.478, 23.547], [5.014, 0.862, 16.416], [5.832, 3.771, 14.854], [7.124, 6.905, 12.278], [4.292, 3.624, 14.078], [9.808, 5.609, 16.073], [2.256, 7.714, 12.658], [7.564, 1.337, 16.268], [2.663, 9.269, 14.24], [2.84, 6.239, 19.981], [3.869, -0.192, 13.486], [6.908, 4.468, 13.681], [6.507, 0.227, 17.152], [0.477, 4.924, 14.176], [7.852, 6.598, 14.827], [7.832, 5.68, 16.374], [1.141, 1.263, 17.881], [4.615, 7.112, 17.432], [6.094, 3.542, 19.328], [6.684, -0.306, 18.794], [6.168, 2.279, 15.737]]}, "run_times": ["melt and quench of 2 cells with the learned potential PET-MAD, 64 runs (164 atoms): 2,095 to 5,584 s each on 4 vCPUs (AMD EPYC, Intel Xeon).", "r²SCAN relaxation in VASP, 128 runs (164 atoms): 663 to 18,390 s each on 16 vCPUs (AMD EPYC, Intel Xeon).", "HSE06 single point in VASP, 4 runs (164 atoms): 1,049 to 1,639 s each on 16 vCPUs (AMD EPYC, Intel Xeon)."]}